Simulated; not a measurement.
{"title": "Electromigration barriers: the Si vacancy on IrSi(010)", "crystal": {"formula": "IrSi", "structure": "MnP type", "space group": "Pnma (62)", "r²SCAN conventional cell's edges in Å, and its angles": [5.542, 3.253, 6.27, 90.0, 90.0, 90.0]}, "face": "An ideal cut, bare and relaxed, with no search for a reconstruction or segregation. It has Ir and Si outermost.", "method": "Plane-wave PAW DFT, in a periodic slab of 96 atoms, 8.1 Å thick, with its lowest layers held, about 15 Å of vacuum and a dipole correction, at the perfect crystal's lattice at 0 K, with no spin–orbit coupling or zero-point energy. The learned potential PET-MAD proposed the starting structures, and gives none of the values. Structures and vibrations are r²SCAN's, without spin, with 0.25 eV of Gaussian smearing and k-points about 0.25 Å⁻¹ apart. Energies are single points on an interpolated mesh that is twice as fine, extrapolated from 0.15 eV of smearing to none, each with a search for lower electronic and magnetic states at 0.25 Å⁻¹. PBEsol and RPBE take those structures, scaled to their own volumes of the crystal. The smooth cutoff's middle is 570 eV in r²SCAN and 360 eV in the others. The vibrations of the saddle of hop 6 and the saddle of hop 9 were run separately, in 23 minutes on an H100, and aren't among its listed runs.", "lab_check": "This method missed its lab check. The main method differed from 11 measured barriers of a metal's own adatom, on faces of Al, Cu, Ir, Rh and W, by 22% on average (9 too high), and gave no value for 1 more. Our limit for passing is 20%. Vacancies, formation energies and compounds' faces are unchecked.", "our_tests": "In r²SCAN, on pure metals, larger slabs moved 47 defects' easiest barriers on average by 5% of their mean size (0.29 eV at most, and 8 by over 10%), their formation energies by 10% (0.22 eV, and 22), and 39 activation energies by 4% (0.28 eV, and 7). Denser k-points moved barriers and activation energies by under 1% on average, and δD's prefactor by up to twofold. Compounds' faces weren't tested so. A search can miss a lower form or route. ", "about": "As this defect travels it carries 1 Si atom the other way. A migration barrier is the highest saddle of the lowest route found on which the defect advances without end, over the lowest form that has the same atoms, which needn't lie on that route. How much it carries depends on its number too, so the activation energy adds its formation energy, with atoms taken from or given to the bulk. That is an effective energy at 300 °C, with the chemical potentials that the bulk's single defects set at the exact composition. δD is its number per area in equilibrium, with its vibrations' entropy, times its diffusion coefficient and an atom's volume, on a terrace with no steps or thermal expansion. Neither δD nor the activation energy is given where it forms for under 0.15 eV in this slab, since a face with so cheap a defect wouldn't stay as it was cut. Rates are from classical harmonic transition-state theory, with the forms in equilibrium with each other, and are poor for barriers under about 0.15 eV. All methods use r²SCAN's vibrations of all the free atoms, in which any mode under 0.5 THz counts as that, but for a saddle's unstable one. Diffusion is that of a walk on the listed hops. A hop with no prefactor of its own takes that of r²SCAN's limiting one, and a form with no vibrations of its own takes the entropy of r²SCAN's lowest. The walk's count of parallel paths can be threefold off. The temperatures stand for a working chip, an accelerated test and the hottest step in making its wiring, at zero pressure. The current's force isn't calculated here. Lengths are in Å, volumes in Å³, charges in e and moments in μB. Bader charges are rough, and are left out where the program found their basins unstable.", "search": {"about": "The potential tried hops of near atoms of either element into an empty site, and of two in a chain where one alone fell back. The defect had to stay within about 5 Å across, with at most three further misplaced atoms or empty sites, and no deeper than 1.6 Å. That width left out its displaced neighbours. A second search, from another seed, went on from the first. It sought no saddle over 7 eV. r²SCAN screened the likely hops by single points, and refined the lowest routes by climbing-image elastic bands.", "on the potential": {"forms": 173, "elastic bands": 490}, "in r²SCAN": {"single points": 59, "relaxations": 8, "elastic bands": 12}}, "supercell": [[11.0834, 6.2696, 0.0], [0.0, 12.5393, 0.0], [0.0, 0.0, 23.0]], "top layers of the clean face, in r²SCAN": {"Si": {"mean Bader charge": 1.42}, "Ir": {"mean Bader charge": -1.4}}, "forms, with energies over each method's lowest": [{"form": 1, "energy, eV": {"r²SCAN": 0.0, "PBEsol": 0.0, "RPBE": 0.0}, "in r²SCAN": {"parts": [{"part": "Si vacancy", "site's depth under the top": 0.0, "neighbours": {"Ir": "2 at 2.28, 1 at 2.52, 1 at 2.59", "Si": "1 at 2.61"}, "neighbours in the perfect cell": {"Ir": "1 at 2.31, 1 at 2.34, 1 at 2.38, 1 at 2.49", "Si": "1 at 2.65"}, "neighbours' mean Bader charges": {"Ir": -1.26, "Si": 1.54}}], "structure": {"elements, in order": "Si16Ir16Si31Ir32", "positions": [[1.0057, 2.7386, 6.5], [3.7766, 12.9355, 6.5], [4.536, 3.531, 8.1267], [1.7651, 5.8735, 8.1267], [1.0057, 9.0083, 6.5], [3.7766, 6.6659, 6.5], [4.536, 9.8006, 8.1267], [1.7651, 12.1431, 8.1267], [6.5474, 9.0083, 6.5], [9.3183, 6.6659, 6.5], [10.0777, 9.8006, 8.1267], [7.3068, 12.1431, 8.1267], [6.5474, 15.2779, 6.5], [9.3183, 12.9355, 6.5], [10.0777, 16.0703, 8.1267], [7.3068, 5.8735, 8.1267], [0.0076, 4.9826, 6.5], [2.7785, 4.4218, 6.5], [11.0758, 7.5567, 8.1267], [2.7632, 1.8478, 8.1267], [0.0076, 11.2523, 6.5], [2.7785, 10.6915, 6.5], [11.0758, 13.8263, 8.1267], [2.7632, 8.1175, 8.1267], [5.5493, 11.2523, 6.5], [8.3202, 10.6915, 6.5], [5.5341, 7.5567, 8.1267], [8.3049, 8.1175, 8.1267], [5.5493, 4.9826, 6.5], [8.3202, 16.9611, 6.5], [5.5341, 13.8263, 8.1267], [8.3049, 14.3871, 8.1267], [0.9884, 2.7634, 9.7589], [3.7792, 12.8992, 9.7433], [4.5111, 3.5284, 11.4156], [1.7275, 5.8557, 11.3686], [1.0216, 2.6901, 13.0268], [3.7747, 12.9551, 12.9173], [1.7577, 5.9551, 14.4962], [1.0031, 9.0222, 9.7691], [3.77, 6.6542, 9.7706], [4.5218, 9.8503, 11.4064], [1.7516, 12.1008, 11.3895], [1.0106, 9.0382, 13.0069], [3.7944, 6.5948, 13.0141], [4.4655, 9.6501, 14.572], [1.7615, 12.3742, 14.5539], [6.5498, 9.0341, 9.7611], [9.3151, 6.656, 9.7721], [10.0704, 9.816, 11.4096], [7.2991, 12.113, 11.3986], [6.521, 9.0267, 13.0132], [9.3404, 6.6601, 13.0195], [10.0095, 9.6548, 14.5709], [7.2253, 12.3222, 14.5787], [6.5572, 15.3089, 9.7566], [9.3131, 12.9207, 9.7722], [10.0736, 16.1131, 11.4043], [7.2798, 5.86, 11.4008], [6.4861, 15.32, 12.9956], [9.2987, 12.9297, 13.0027], [10.0516, 15.907, 14.5427], [7.2401, 5.993, 14.5239], [11.0756, 11.2487, 9.7626], [2.7681, 4.4359, 9.7433], [11.0754, 7.5232, 11.3321], [2.7535, 1.8684, 11.2807], [11.0396, 11.1807, 13.162], [2.7491, 4.4351, 12.9602], [10.9886, 7.5574, 14.493], [2.8285, 1.8382, 14.4252], [11.0826, 17.5118, 9.7381], [2.7697, 10.6874, 9.7367], [11.0663, 13.8142, 11.35], [2.7578, 8.139, 11.3713], [11.0812, 17.5047, 13.1565], [2.7545, 10.7625, 13.187], [10.9947, 13.8064, 14.3913], [2.6803, 8.082, 14.3834], [5.5408, 11.2411, 9.7373], [8.3122, 10.6983, 9.756], [5.5254, 7.5793, 11.3207], [8.3006, 8.1408, 11.3616], [5.4985, 11.2476, 13.1798], [8.2572, 10.7483, 13.1885], [5.4342, 7.5435, 14.4262], [8.2039, 8.1096, 14.4112], [5.5422, 4.9744, 9.7699], [8.315, 16.9823, 9.7625], [5.5337, 13.7927, 11.2949], [8.297, 14.4144, 11.3368], [5.6049, 4.9948, 12.982], [8.3262, 16.9811, 13.1273], [5.4173, 13.8442, 14.4008], [8.1805, 14.4084, 14.4106]]}}}, {"form": 2, "energy, eV": {"r²SCAN": 0.59, "PBEsol": 0.62, "RPBE": 0.63}, "in r²SCAN": {"parts": [{"part": "Si vacancy", "site's depth under the top": 0.0}, {"part": "Si vacancy", "site's depth under the top": 1.6}, {"part": "Si adatom", "height over the top": 0.26, "straight beneath": "no atom", "neighbours": {"Ir": "1 at 2.37, 1 at 2.39, 1 at 2.40, 1 at 2.46", "Si": "1 at 2.38"}}], "the parts' distances from each other": [2.65, 2.19, 2.11], "other atoms far off any site, with that distance": [["Ir", 1.0]]}}, {"form": 3, "energy, eV": {"r²SCAN": 0.61, "PBEsol": 0.51, "RPBE": 0.6}, "in r²SCAN": {"parts": [{"part": "Si vacancy", "site's depth under the top": 1.6}, {"part": "Si vacancy", "site's depth under the top": 0.0}, {"part": "Si adatom", "height over the top": 0.35, "straight beneath": "no atom", "neighbours": {"Si": "1 at 2.29", "Ir": "1 at 2.32, 1 at 2.44, 2 at 2.51"}}], "the parts' distances from each other": [2.65, 2.25, 2.24], "other atoms far off any site, with that distance": [["Ir", 1.37], ["Si", 1.2]]}}, {"form": 4, "energy, eV": {"r²SCAN": 0.84, "PBEsol": 0.91, "RPBE": 0.78}, "in r²SCAN": {"parts": [{"part": "Si vacancy", "site's depth under the top": 0.0}, {"part": "Si vacancy", "site's depth under the top": 0.0}, {"part": "Si adatom", "height over the top": 0.37, "straight beneath": "no atom", "neighbours": {"Ir": "1 at 2.38, 1 at 2.42, 1 at 2.53, 1 at 2.61", "Si": "1 at 2.40"}}], "the parts' distances from each other": [3.82, 2.02, 2.45]}}, {"form": 5, "energy, eV": {"r²SCAN": 1.05, "PBEsol": 0.97, "RPBE": 0.94}, "in r²SCAN": {"parts": [{"part": "Si vacancy", "site's depth under the top": 0.0}, {"part": "Si on Ir's site", "site's depth under the top": 0.1}, {"part": "Ir on Si's site", "site's depth under the top": 0.0}], "the parts' distances from each other, from an antisite's lattice site": [2.38, 4.57, 2.31], "other atoms far off any site, with that distance": [["Si", 1.64], ["Ir", 1.32], ["Si", 1.2]]}}, {"form": 6, "energy, eV": {"r²SCAN": 1.11, "PBEsol": 1.25, "RPBE": 1.03}, "in r²SCAN": {"parts": [{"part": "Si vacancy", "site's depth under the top": 0.0}], "other atoms far off any site, with that distance": [["Si", 1.88], ["Ir", 0.87]]}}, {"form": 7, "energy, eV": {"r²SCAN": 1.15, "PBEsol": 1.15, "RPBE": 1.01}, "in r²SCAN": {"parts": [{"part": "Si vacancy", "site's depth under the top": 0.0}, {"part": "Si vacancy", "site's depth under the top": 0.0}, {"part": "Si adatom", "height over the top": 0.42, "straight beneath": "no atom", "neighbours": {"Si": "1 at 2.41, 1 at 2.49", "Ir": "1 at 2.41, 1 at 2.49, 1 at 2.56, 1 at 2.68"}}], "the parts' distances from each other": [4.57, 4.08, 2.02], "other atoms far off any site, with that distance": [["Ir", 1.3], ["Si"]]}}, {"form": 8, "energy, eV": {"r²SCAN": 1.24, "PBEsol": 1.29, "RPBE": 1.1}, "in r²SCAN": {"parts": [{"part": "Si vacancy", "site's depth under the top": 0.0}, {"part": "Si vacancy", "site's depth under the top": 0.0}, {"part": "Si adatom", "height over the top": 0.76, "straight beneath": "no atom", "neighbours": {"Ir": "1 at 2.25, 1 at 2.41, 1 at 2.67, 1 at 2.73", "Si": "1 at 2.27, 1 at 2.77"}}], "the parts' distances from each other": [4.57, 4.28, 2.53], "other atoms far off any site, with that distance": [["Ir", 1.2]]}}], "hops, with energies likewise": [{"hop": 1, "from form": 3, "to form": 2, "moves": ["Si goes 1.02 Å, from off the sites to Si's site", "Ir goes 0.78 Å"], "saddle, eV": {"r²SCAN": 0.74, "PBEsol": 0.66, "RPBE": 0.72}}, {"hop": 2, "from form": 1, "to form": 2, "moves": ["Si goes 2.1 Å, from Si's site to off the sites"], "saddle, eV": {"r²SCAN": 0.78, "PBEsol": 0.87, "RPBE": 0.83}}, {"hop": 3, "from form": 4, "to form": 1, "moves": ["Si goes 1.98 Å, from off the sites to Si's site"], "saddle, eV": {"r²SCAN": 1.07, "PBEsol": 1.1, "RPBE": 0.97}}, {"hop": 4, "from form": 3, "to form": 5, "moves": ["Si goes 0.69 Å", "Ir goes 0.57 Å", "Si goes 0.5 Å", "Ir goes 0.49 Å", "Ir goes 0.49 Å"], "saddle, eV": {"r²SCAN": 1.16, "PBEsol": 1.02, "RPBE": 1.03}}, {"hop": 5, "from form": 6, "to form": 1, "moves": ["Si goes 1.88 Å, from off the sites to Si's site"], "saddle, eV": {"r²SCAN": 1.24, "PBEsol": 1.26, "RPBE": 1.11}}, {"hop": 6, "from form": 6, "to form": 8, "moves": ["Si goes 0.76 Å", "Ir goes 0.65 Å"], "saddle, eV": {"r²SCAN": 1.31, "PBEsol": 1.36, "RPBE": 1.15}, "r²SCAN Vineyard prefactor from form 1, THz": 4.6}, {"hop": 7, "from form": 1, "to form": 4, "moves": ["Si goes 2.43 Å, from Si's site to off the sites"], "saddle, eV": {"r²SCAN": 1.31, "PBEsol": 1.36, "RPBE": 1.2}, "r²SCAN Vineyard prefactor from form 1, THz": 30.0}, {"hop": 8, "from form": 7, "to form": 5, "moves": ["Si goes 1.67 Å, from Si's site to off the sites"], "saddle, eV": {"r²SCAN": 1.43, "PBEsol": 1.31, "RPBE": 1.26}, "r²SCAN Vineyard prefactor from form 1, THz": 50.0}, {"hop": 9, "from form": 7, "to form": 8, "moves": ["Ir goes 1.18 Å"], "saddle, eV": {"r²SCAN": 1.36, "PBEsol": 1.34, "RPBE": 1.21}, "r²SCAN Vineyard prefactor from form 1, THz": 16.0}], "directions": {"along [100]": {"the hops in one period of r²SCAN's route, each in some orientation and sense": [7, 3, 7, 3], "limiting hop": {"r²SCAN": 7, "PBEsol": 6, "RPBE": 7}, "migration barrier, eV": {"r²SCAN": 1.31, "PBEsol": 1.36, "RPBE": 1.2, "spread": "0.16 eV, or 12% of their mean size"}, "activation energy, with its formation, eV": {"r²SCAN": 1.83, "PBEsol": 2.02, "RPBE": 1.6, "spread": "0.42 eV, or 23% of their mean size"}, "rates": {"r²SCAN unstable mode, i THz": 3.9, "r²SCAN Vineyard prefactor from form 1, in the fixed cell, THz": 30.0, "prefactor in a method with another limiting hop or lowest form, from r²SCAN's vibrations of those, as used, THz": {"PBEsol": 4.6}, "log10 of the passages over one such saddle each way, per second, over the number of defects in the lowest form": {"100 °C": {"r²SCAN": -4.2, "PBEsol": -5.6, "RPBE": -2.7, "spread": 2.9}, "300 °C": {"r²SCAN": 2.0, "PBEsol": 0.7, "RPBE": 2.9, "spread": 2.2}, "400 °C": {"r²SCAN": 3.7, "PBEsol": 2.5, "RPBE": 4.5, "spread": 2.0}}}, "log10 of the defect's own diffusion coefficient at 300 °C, in cm²/s": {"r²SCAN": -13.1, "PBEsol": -13.5, "RPBE": -12.1}, "log10 of δD, in cm³/s": {"100 °C": {"r²SCAN": -33.9, "PBEsol": -36.4, "RPBE": -30.8, "spread": 5.6}, "300 °C": {"r²SCAN": -25.3, "PBEsol": -26.9, "RPBE": -23.3, "spread": 3.6}, "400 °C": {"r²SCAN": -22.9, "PBEsol": -24.2, "RPBE": -21.2, "spread": 3.0}}, "limiting saddle, in r²SCAN": {"moving atoms": [{"element": "Si", "off the straight line": 0.14, "neighbours": {"Ir": "1 at 2.35, 1 at 2.37, 1 at 3.03", "Si": "1 at 2.73"}, "Bader charge": 0.87}], "structure": {"elements, in order": "Si16Ir16Si31Ir32", "positions": [[1.0057, 2.7386, 6.5], [3.7766, 12.9355, 6.5], [4.536, 3.531, 8.1267], [1.7651, 5.8735, 8.1267], [1.0057, 9.0083, 6.5], [3.7766, 6.6659, 6.5], [4.536, 9.8006, 8.1267], [1.7651, 12.1431, 8.1267], [6.5474, 9.0083, 6.5], [9.3183, 6.6659, 6.5], [10.0777, 9.8006, 8.1267], [7.3068, 12.1431, 8.1267], [6.5474, 15.2779, 6.5], [9.3183, 12.9355, 6.5], [10.0777, 16.0703, 8.1267], [7.3068, 5.8735, 8.1267], [0.0076, 4.9826, 6.5], [2.7785, 4.4218, 6.5], [11.0758, 7.5567, 8.1267], [2.7632, 1.8478, 8.1267], [0.0076, 11.2523, 6.5], [2.7785, 10.6915, 6.5], [11.0758, 13.8263, 8.1267], [2.7632, 8.1175, 8.1267], [5.5493, 11.2523, 6.5], [8.3202, 10.6915, 6.5], [5.5341, 7.5567, 8.1267], [8.3049, 8.1175, 8.1267], [5.5493, 4.9826, 6.5], [8.3202, 16.9611, 6.5], [5.5341, 13.8263, 8.1267], [8.3049, 14.3871, 8.1267], [0.9878, 2.764, 9.7636], [3.7751, 12.9013, 9.7513], [4.4887, 3.5109, 11.3948], [1.7187, 5.8684, 11.3653], [0.9896, 2.6904, 13.034], [3.7862, 12.8999, 12.9306], [1.7476, 5.9412, 14.4936], [1.0013, 9.0171, 9.7725], [3.7682, 6.6499, 9.7709], [4.5307, 9.8364, 11.4072], [1.7426, 12.0874, 11.3982], [1.016, 9.0301, 13.0177], [3.8128, 6.6338, 13.0165], [4.5225, 9.5344, 14.5533], [1.7479, 12.3361, 14.5383], [6.5481, 9.0457, 9.7458], [9.3295, 6.6415, 9.7507], [10.0724, 9.8369, 11.4127], [7.3043, 12.0786, 11.4323], [6.5807, 8.9769, 12.9793], [9.2745, 6.7403, 13.0108], [9.9971, 9.6246, 14.622], [7.1942, 12.4018, 14.5873], [6.5604, 15.2977, 9.7576], [9.3078, 12.924, 9.7742], [10.0647, 16.1076, 11.4023], [7.3128, 5.87, 11.3996], [6.5235, 15.3232, 12.9435], [9.2771, 12.9476, 13.0642], [10.0813, 15.9202, 14.55], [6.7645, 4.6538, 14.915], [11.0739, 11.256, 9.7587], [2.7623, 4.4291, 9.7546], [11.0702, 7.5309, 11.326], [2.7498, 1.8469, 11.3165], [11.0082, 11.1614, 13.2235], [2.7327, 4.4602, 12.9417], [10.955, 7.5334, 14.5051], [2.7785, 1.7991, 14.3779], [11.0862, 17.5065, 9.7465], [2.7675, 10.6887, 9.7355], [11.0594, 13.8148, 11.3601], [2.7575, 8.1429, 11.3642], [11.0592, 17.5164, 13.1484], [2.7571, 10.7226, 13.1672], [10.9916, 13.8107, 14.3989], [2.6842, 8.0678, 14.4198], [5.537, 11.24, 9.7446], [8.3088, 10.7181, 9.7448], [5.5356, 7.5582, 11.3055], [8.3085, 8.1748, 11.2731], [5.502, 11.1884, 13.2068], [8.2389, 10.7454, 13.2834], [5.584, 7.4977, 14.4213], [8.1931, 8.1261, 14.5148], [5.5412, 4.9639, 9.7675], [8.3216, 16.9696, 9.7381], [5.5374, 13.7811, 11.3197], [8.301, 14.3969, 11.3662], [5.5893, 4.986, 12.9122], [8.3284, 17.0977, 13.133], [5.4006, 13.8945, 14.3602], [8.1526, 14.5313, 14.4693]]}}}, "across [100]": {"the hops in one period of r²SCAN's route, each in some orientation and sense": [8, 4, 1, 2, 7, 3, 5, 6, 9], "limiting hop": {"r²SCAN": 8, "PBEsol": 7, "RPBE": 8}, "migration barrier, eV": {"r²SCAN": 1.43, "PBEsol": 1.36, "RPBE": 1.26, "spread": "0.18 eV, or 13% of their mean size"}, "activation energy, with its formation, eV": {"r²SCAN": 1.96, "PBEsol": 2.02, "RPBE": 1.66, "spread": "0.36 eV, or 19% of their mean size"}, "rates": {"r²SCAN unstable mode, i THz": 3.2, "r²SCAN Vineyard prefactor from form 1, in the fixed cell, THz": 50.0, "prefactor in a method with another limiting hop or lowest form, from r²SCAN's vibrations of those, as used, THz": {"PBEsol": 30.0}, "log10 of the passages over one such saddle each way, per second, over the number of defects in the lowest form": {"100 °C": {"r²SCAN": -5.6, "PBEsol": -4.8, "RPBE": -3.3, "spread": 2.3}, "300 °C": {"r²SCAN": 1.1, "PBEsol": 1.6, "RPBE": 2.6, "spread": 1.5}, "400 °C": {"r²SCAN": 3.0, "PBEsol": 3.3, "RPBE": 4.3, "spread": 1.3}}}, "log10 of the defect's own diffusion coefficient at 300 °C, in cm²/s": {"r²SCAN": -13.7, "PBEsol": -13.8, "RPBE": -12.4}, "log10 of δD, in cm³/s": {"100 °C": {"r²SCAN": -34.9, "PBEsol": -36.7, "RPBE": -31.1, "spread": 5.6}, "300 °C": {"r²SCAN": -25.9, "PBEsol": -27.2, "RPBE": -23.5, "spread": 3.7}, "400 °C": {"r²SCAN": -23.4, "PBEsol": -24.5, "RPBE": -21.4, "spread": 3.1}}, "limiting saddle, in r²SCAN": {"moving atoms": [{"element": "Si", "off the straight line": 0.24, "neighbours": {"Ir": "1 at 2.26, 1 at 2.30, 1 at 2.40, 1 at 2.46", "Si": "1 at 2.59, 1 at 2.63, 1 at 2.78"}, "Bader charge": 1.67}], "structure": {"elements, in order": "Si16Ir16Si31Ir32", "positions": [[1.0057, 2.7386, 6.5], [3.7766, 12.9355, 6.5], [4.536, 3.531, 8.1267], [1.7651, 5.8735, 8.1267], [1.0057, 9.0083, 6.5], [3.7766, 6.6659, 6.5], [4.536, 9.8006, 8.1267], [1.7651, 12.1431, 8.1267], [6.5474, 9.0083, 6.5], [9.3183, 6.6659, 6.5], [10.0777, 9.8006, 8.1267], [7.3068, 12.1431, 8.1267], [6.5474, 15.2779, 6.5], [9.3183, 12.9355, 6.5], [10.0777, 16.0703, 8.1267], [7.3068, 5.8735, 8.1267], [0.0076, 4.9826, 6.5], [2.7785, 4.4218, 6.5], [11.0758, 7.5567, 8.1267], [2.7632, 1.8478, 8.1267], [0.0076, 11.2523, 6.5], [2.7785, 10.6915, 6.5], [11.0758, 13.8263, 8.1267], [2.7632, 8.1175, 8.1267], [5.5493, 11.2523, 6.5], [8.3202, 10.6915, 6.5], [5.5341, 7.5567, 8.1267], [8.3049, 8.1175, 8.1267], [5.5493, 4.9826, 6.5], [8.3202, 16.9611, 6.5], [5.5341, 13.8263, 8.1267], [8.3049, 14.3871, 8.1267], [1.0126, 2.7724, 9.7634], [3.7925, 12.8854, 9.7464], [4.4747, 3.5276, 11.4114], [1.7358, 5.8439, 11.4323], [3.7155, 12.9562, 13.1406], [4.5932, 3.4613, 14.5605], [1.6577, 5.9942, 14.7352], [0.9957, 9.0182, 9.7709], [3.78, 6.6473, 9.7708], [4.4867, 9.8545, 11.4552], [1.7689, 12.0461, 11.395], [1.0589, 9.09, 13.0753], [3.7139, 6.6643, 13.031], [4.448, 9.6819, 14.5884], [1.3552, 14.1104, 13.2147], [6.5238, 9.0255, 9.7825], [9.298, 6.6097, 9.7188], [10.0456, 9.8311, 11.3745], [7.2864, 12.0932, 11.4277], [6.5587, 8.9847, 13.0782], [9.2526, 6.7119, 13.0319], [12.1228, 9.8765, 14.7852], [7.3165, 12.3014, 14.5669], [6.5324, 15.276, 9.788], [9.3077, 12.9383, 9.7804], [10.0608, 16.1394, 11.3932], [7.3037, 5.86, 11.4023], [6.5628, 15.2947, 13.0127], [9.3283, 12.9373, 13.0146], [10.0738, 16.0164, 14.5439], [7.203, 6.0425, 14.5783], [11.0792, 11.2625, 9.7813], [2.7607, 4.4333, 9.769], [11.0554, 7.4772, 11.2151], [2.7377, 1.8157, 11.271], [11.142, 11.3576, 13.0366], [2.7764, 4.4662, 13.1227], [10.3946, 8.8539, 13.529], [2.8321, 1.9896, 14.8703], [11.09, 17.5084, 9.7112], [2.781, 10.6749, 9.7127], [11.0747, 13.8801, 11.416], [2.7599, 8.1095, 11.3196], [11.0739, 17.5648, 13.0204], [2.8261, 10.7118, 13.11], [10.981, 13.8899, 14.4213], [2.657, 8.1054, 14.5121], [5.5477, 11.2408, 9.7837], [8.3135, 10.7073, 9.7519], [5.5281, 7.5691, 11.388], [8.3114, 8.1197, 11.2576], [5.5498, 11.2311, 13.2192], [8.3224, 10.7454, 13.1421], [5.3623, 7.5537, 14.5012], [8.1418, 8.0933, 14.5578], [5.535, 4.9664, 9.8051], [8.3056, 16.9544, 9.7547], [5.5212, 13.8077, 11.3819], [8.3008, 14.4175, 11.3715], [5.538, 4.9784, 13.0811], [8.3021, 17.0423, 13.1972], [5.4547, 13.8359, 14.4717], [8.2434, 14.4192, 14.4258]]}}}}, "for reference, copper's vacancy on (111), calculated alike": {"migration barrier, eV": {"r²SCAN": 0.74, "PBEsol": 0.75, "RPBE": 0.63}, "activation energy, with its formation, eV": {"r²SCAN": 1.61, "PBEsol": 1.68, "RPBE": 1.35}}, "doubts": ["Some of these results are doubtful; see the notes after them."], "notes_on_the_results": {"doubts": ["The potential's search left paths untried or unsettled that might be lower.", "In r²SCAN the Ir adatom on (010) forms for under 0.15 eV, so in equilibrium this face wouldn't stay as it was cut.", "The crystal distorts easily: one vacancy or antisite can shift half of the bulk cell's atoms by about 0.05 Å or more, so its defects' energies and entropies may depend on the cell more than most crystals' do."]}, "run_times": ["r²SCAN relaxation of the crystal, and its stresses in each functional, in the DFT code (8 atoms): 102 s on 16 vCPUs (AMD EPYC).", "r²SCAN relaxation of the clean face in the DFT code (24 atoms): 34 s on 16 vCPUs (AMD EPYC).", "r²SCAN relaxation, 9 runs (95 to 96 atoms): 9 to 25 s each on one H100.", "r²SCAN single point, with a search for lower electronic states, in the DFT code, 18 runs (95 to 96 atoms): 33 to 58 s each on one H100.", "PBEsol single point, with a search for lower electronic states, in the DFT code, 18 runs (95 to 96 atoms): 14 to 38 s each on one H100.", "RPBE single point, with a search for lower electronic states, in the DFT code, 18 runs (95 to 96 atoms): 15 to 39 s each on one H100.", "r²SCAN vibrations in the DFT code (96 atoms): 103 s on one H100.", "search for forms and paths on a learned potential (95 atoms): 5,925 s on 16 vCPUs (AMD EPYC).", "r²SCAN single points on proposed structures in the DFT code, 12 runs (95 atoms): 14 to 34 s each on one H100.", "r²SCAN climbing-image elastic band in the DFT code, 12 runs (95 atoms): 30 to 70 s each on one H100.", "r²SCAN vibrations, for some of the atoms, in the DFT code, 12 runs (95 atoms): 165 to 198 s each on one H100.", "search for forms and paths on a learned potential (95 atoms): 3,090 s on 32 vCPUs (AMD EPYC)."]}